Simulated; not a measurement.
{"formula": "ZnTe", "space_group": "F-43m", "property": "a dopant's or impurity's charge states, levels and formation energy", "of": {"defect": "V on Zn's site"}, "series": ["Guests on Zn's site in ZnTe (F-43m)", "V on Zn's site in different crystals"], "results": {"r²SCAN+rVV10": {"method": {"name": "r²SCAN+rVV10 supercell at one k-point, searched from several starting structures in PBEsol, with more supplied afterwards, corrected for its size, and set against HSE06's band edges, with the energies of the states that are stable or nearly so from a larger supercell of 128 atoms", "program": "VASP 6.6.1 for the supercells and the alignment of the band edges, and our DFT code for the host's permittivities, gap in HSE06 and competing phases, with our own scripts for the search, the relaxations and the size correction", "known_error": "As it's run here, against 45 measured levels of 3d metals on a site (19 in Si or Ge), this method was 0.21 eV off on average, or 17% of the gap (101% at worst), and mostly too high, where guessing mid-gap is 24% off. Any that it didn't find in the gap (8) count as at its edge. That missed our pass mark, since it often mistook the change from one guest to another. As it's run here, 30 levels of 3d metals were 0.19 eV from measured ones on average, or 22% of their mean depth, and mostly too high. Any that it didn't find in the gap (1) count as at its edge. The tests of the method as it's run here weren't blind: the calculation, and our rules for which values count, were refined after results on those cases had been seen, though nothing was fitted to them. With earlier builds and no larger supercell, a blind test passed our mark on 28 levels of Ti to Cu, nearly all in tetrahedral semiconductors, whose depths were 0.18 eV from measured ones on average (21% of the mean depth), though both in gaps of over 3.5 eV were 0.8 eV too high. Formation energies were checked only for 8 interstitial 3d metals in Si, and were 0.43 eV (16%) from measured ones on average, and mostly too low.", "formation_energies": "They are VASP's, all lowered by 0.03 eV, which is our DFT code's difference from it on single points at a charge of 0, each with its own elements. That is because VASP's PAW files here are lighter."}, "values": {"host_band_gap_in_HSE06_eV": 2.32, "stable_charges": [1, 0, -1], "further_charges_may_be_stable": true, "transition_levels": [{"charges": "+1/0", "above_valence_band_eV": 0.81, "below_conduction_band_eV": 1.51}, {"charges": "0/-1", "above_valence_band_eV": 2.13, "below_conduction_band_eV": 0.19}], "formation_energy_with_fermi_level_at_valence_band_top_eV": {"+1": 0.35, "0": 1.17, "-1": 3.3, "-2": 5.7}, "formation_energy_with_fermi_level_in_mid_gap_eV": 1.17, "growth_for_these_energies": {"favours_the_defect": "most", "chemical_potentials_from_elements_at_0_K_eV": {"V": -0.91, "Zn": -0.69}, "in_equilibrium_with": ["solid VTe from the Materials Project"]}, "unpaired_electrons": {"+1": 2, "0": 3, "-1": 4}, "capture_of_a_carrier": {"charge_before": 1, "captures": "electron", "zero_phonon_line_eV": 1.51, "relaxation_energy_eV": 0.22, "mean_phonon_energy_meV": 17, "huang_rhys_factor": 13.0, "classical_barrier_to_nonradiative_capture_eV": 1.86, "emission_peak_if_radiative_eV": 1.29, "emission_width_at_300_K_eV": 0.26}}, "bader_charges": {"method": "Bader's partition of r²SCAN+rVV10's density in our DFT code, on VASP's structures and spins, in units of e. They are usually much smaller than formal charges.", "by_the_cell's_charge": {"+1": {"guest": 1.22, "atom_that_it_replaces": 0.6, "nearest_neighbours": [{"element": "Te", "count": 4, "mean_charge": -0.68, "in_the_perfect_crystal": -0.6}]}, "0": {"guest": 1.09, "atom_that_it_replaces": 0.6, "nearest_neighbours": [{"element": "Te", "count": 4, "mean_charge": -0.73, "in_the_perfect_crystal": -0.6}]}, "−1": {"guest": 0.85, "atom_that_it_replaces": 0.6, "nearest_neighbours": [{"element": "Te", "count": 4, "mean_charge": -0.73, "in_the_perfect_crystal": -0.6}]}}}, "second_code": {"method": "Our DFT code repeated the stable states in r²SCAN+rVV10 as single points on VASP's structures and spins, with its own PAW files and its own energies of the elements. It then searched each for a lower electronic state, with the spin free and the atoms held. The structures, the band edges, any change in a larger supercell and any hydrogen-like estimate are taken from the first calculation, so those aren't checked.", "levels_above_valence_band": {"(+1/0)": {"VASP_eV": 0.81, "dft_eV": 0.81, "difference_as_percent_of_the_gap": -0.1}, "(0/−1)": {"VASP_eV": 2.13, "dft_eV": 2.15, "difference_as_percent_of_the_gap": 1.0}}, "formation_energy_from_the_elements_in_mid_gap": {"VASP_eV": 0.98, "dft_eV": 0.95, "difference_as_percent": -3.4}, "search_by_charge": {"+1": "It found no state more than 0.05 eV lower.", "0": "It found no state more than 0.05 eV lower.", "−1": "It found no state more than 0.05 eV lower."}}}, "HSE06": {"method": {"name": "HSE06 supercell at one k-point, with the atoms relaxed from where r²SCAN+rVV10 left them after a search in PBEsol, and from the structures that were supplied afterwards, and corrected for its size, with r²SCAN+rVV10's changes of energy in a larger supercell of 128 atoms", "program": "Our DFT code, after the semilocal runs in VASP 6.6.1, with our own scripts for the search, the relaxations and the size correction", "known_error": "As it's run here, against 45 measured levels of 3d metals on a site (19 in Si or Ge), this method was 0.18 eV off on average, or 16% of the gap (101% at worst), where guessing mid-gap is 24% off. Any that it didn't find in the gap (7) count as at its edge. That missed our pass mark, since it often mistook the change from one guest to another. As it's run here, 30 levels of 3d metals were 0.18 eV from measured ones on average, or 21% of their mean depth. Any that it didn't find in the gap (5) count as at its edge. The tests of the method as it's run here weren't blind: the calculation, and our rules for which values count, were refined after results on those cases had been seen, though nothing was fitted to them."}, "values": {"host_band_gap_eV": 2.32, "stable_charges": [1, 0, -1], "transition_levels": [{"charges": "+1/0", "above_valence_band_eV": 0.56, "below_conduction_band_eV": 1.76}, {"charges": "0/-1", "above_valence_band_eV": 2.22, "below_conduction_band_eV": 0.11}], "capture_of_a_carrier": {"charge_before": 1, "captures": "electron", "zero_phonon_line_eV": 1.76, "relaxation_energy_eV": 0.29, "mean_phonon_energy_meV": 18, "huang_rhys_factor": 16.8, "classical_barrier_to_nonradiative_capture_eV": 1.83, "emission_peak_if_radiative_eV": 1.47, "emission_width_at_300_K_eV": 0.3}}}, "DD-RSH-CAM": {"method": {"name": "DD-RSH-CAM supercell at one k-point, with the atoms relaxed from where r²SCAN+rVV10 left them after a search in PBEsol, and from the structures that were supplied afterwards, and corrected for its size, with r²SCAN+rVV10's changes of energy in a larger supercell of 128 atoms", "program": "Our DFT code, after the semilocal runs in VASP 6.6.1, with our own scripts for the search, the relaxations and the size correction", "known_error": "As it's run here, against 42 measured levels of 3d metals on a site (19 in Si or Ge), this method was 0.23 eV off on average, or 19% of the gap (89% at worst), where guessing mid-gap is 24% off. Any that it didn't find in the gap (7) count as at its edge. That missed our pass mark, since it often mistook the change from one guest to another. It gave no value for 3 more. As it's run here, 27 levels of 3d metals were 0.44 eV from measured ones on average, or 51% of their mean depth. We count that as a miss. Any that it didn't find in the gap (7) count as at its edge. It gave no value for 3 more, which may be the harder ones. The tests of the method as it's run here weren't blind: the calculation, and our rules for which values count, were refined after results on those cases had been seen, though nothing was fitted to them."}, "values": {"host_band_gap_eV": 2.81, "stable_charges": [1, 0, -2], "further_charges_may_be_stable": true, "transition_levels": [{"charges": "+1/0", "above_valence_band_eV": 0.48, "below_conduction_band_eV": 2.32}, {"charges": "0/-2", "above_valence_band_eV": 2.73, "below_conduction_band_eV": 0.08}], "capture_of_a_carrier": {"charge_before": 1, "captures": "electron", "zero_phonon_line_eV": 2.32, "relaxation_energy_eV": 0.25, "mean_phonon_energy_meV": 21, "huang_rhys_factor": 12.2, "classical_barrier_to_nonradiative_capture_eV": 4.28, "emission_peak_if_radiative_eV": 2.07, "emission_width_at_300_K_eV": 0.28}}}}, "agreement": "The functionals r²SCAN+rVV10, HSE06 and DD-RSH-CAM agree that this defect can turn positive (a donor level) or negative (an acceptor level), but not on its charges: in r²SCAN+rVV10 and HSE06 it is stable at a charge of +1, 0 and −1; in DD-RSH-CAM at +1, 0 and −2. A level counts here however deep it is, and needn't dope the crystal. Further charges may be stable in r²SCAN+rVV10 and DD-RSH-CAM. Of the levels that can be compared, (+1/0) differs most: r²SCAN+rVV10, HSE06 and DD-RSH-CAM put it 35%, 24% and 17% of the way up their gaps, and differ by 18% of the gap. These results aren't independent: they share the structures that were supplied, the hybrids otherwise start from r²SCAN+rVV10's structures and spins, or from each other's, and try no other charge, and r²SCAN+rVV10 takes HSE06's band edges.", "formation_energy_from_the_elements_in_mid_gap": {"about": "The guest comes from its element at 0 K, and any atom that it replaces returns to its own, so no compound limits their chemical potentials. The Fermi level is in the middle of HSE06's gap, and each method has its own lowest charge there. The elements have r²SCAN's structures and magnetic orders in each method, but for weak moments and moves worth under 0.05 eV, and any change that r²SCAN found in a larger supercell is added in each. Unless it's noted otherwise, the r²SCAN and rev-vdW-DF2 values are VASP's, shifted by our DFT code's difference from it on single points in r²SCAN. The HSE06 value comes from the same code and supercells as its levels, with no dispersion forces. The rev-vdW-DF2 value comes from single points in VASP on r²SCAN's structures and spins, at each charge within 0.5 eV of the lowest in r²SCAN. HSE06's and rev-vdW-DF2's formation energies haven't been checked against measurements. HSE06's value rests on elemental V, and a hybrid is poorly suited to a metal with partly filled d bands.", "r²SCAN+rVV10": {"program": "VASP, shifted towards our DFT code", "charge": 0, "energy_eV": 0.95}, "HSE06": {"program": "our DFT code", "charge": 0, "energy_eV": 0.23, "by_charge_with_fermi_level_at_valence_band_top_eV": {"+1": -0.33, "0": 0.23, "−1": 2.45}}, "rev-vdW-DF2": {"program": "VASP, shifted towards our DFT code", "charge": 0, "energy_eV": 1.67}, "agreement": {"on_the_sign": "they agree", "spread_eV": 1.44, "spread_as_percent_of_the_mean_size": 152}}, "explaining_quantities": {"about": "These are for the first supercell, and the charges that came out stable, except those whose energy is only an estimate. Each functional relaxes from the last one's structure, and stops once it's predicted to gain under 8 meV more (16 in r²SCAN, after its first step), so distances may be a few hundredths of an Å off its own minimum, or still the last one's. One k-point can split bonds that should be equal, by as much as 6% for a soft centre in a narrow gap, and so a splitting of that size doesn't show a real distortion. A guest's move off its site may be false too. Orbitals are Kohn–Sham ones at the supercell's one k-point, which misses the band edges, and count from that functional's own valence-band top with no correction for the cell's charge, so they aren't transition levels. The nearest atoms needn't all be bonded.", "host_band_edges_on_r²SCAN+rVV10's_structure_with_the_mean_potentials_aligned": {"r²SCAN+rVV10": {"valence_band_top_eV": 0.0, "conduction_band_bottom_eV": 1.84}, "HSE06": {"valence_band_top_eV": -0.28, "conduction_band_bottom_eV": 2.05}}, "host_static_permittivity_in_r²SCAN_principal_values": [10.3, 10.3, 10.3], "r²SCAN+rVV10": {"moments_and_shares": "within VASP's atomic spheres", "nearest_atoms_of_the_replaced_atom_Å": {"Te": [2.63, 2.63, 2.64, 2.64]}, "by_charge": {"+1": {"nearest_atoms_Å": {"Te": [2.66, 2.66, 2.67, 2.67]}, "guest_off_its_site_Å": 0.09, "largest_move_of_a_host_atom_Å": 0.08, "the_cell's_moment_μB": 2, "moment_on_the_guest_μB": 2.07, "highest_filled_orbital": {"eV": -0.17, "percent_on_the_guest": 2}, "lowest_empty_orbital": {"eV": 0.85, "percent_on_the_guest": 78}}, "0": {"nearest_atoms_Å": {"Te": [2.71, 2.71, 2.73, 2.73]}, "guest_off_its_site_Å": 0.12, "largest_move_of_a_host_atom_Å": 0.18, "the_cell's_moment_μB": 3, "moment_on_the_guest_μB": 2.54, "highest_filled_orbital": {"eV": 0.55, "percent_on_the_guest": 77}, "lowest_empty_orbital": {"eV": 1.68, "percent_on_the_guest": 82}}, "-1": {"nearest_atoms_Å": {"Te": [2.69, 2.69, 2.71, 2.71]}, "guest_off_its_site_Å": 0.1, "largest_move_of_a_host_atom_Å": 0.12, "the_cell's_moment_μB": 4, "moment_on_the_guest_μB": 2.87, "highest_filled_orbital": {"eV": 1.89, "percent_on_the_guest": 81}, "lowest_empty_orbital": {"eV": 2.38, "percent_on_the_guest": 79}}}}, "HSE06": {"moments_and_shares": "Hirshfeld's and Voronoi's, in our DFT code", "nearest_atoms_of_the_replaced_atom_Å": {"Te": [2.63, 2.63, 2.64, 2.64]}, "by_charge": {"+1": {"nearest_atoms_Å": {"Te": [2.63, 2.63, 2.64, 2.64]}, "guest_off_its_site_Å": 0.08, "largest_move_of_a_host_atom_Å": 0.07, "the_cell's_moment_μB": 2, "moment_on_the_guest_μB": 2.11, "highest_filled_orbital": {"eV": -0.22, "percent_on_the_guest": 2}, "lowest_empty_orbital": {"eV": 1.46, "percent_on_the_guest": 62}}, "0": {"nearest_atoms_Å": {"Te": [2.69, 2.69, 2.7, 2.7]}, "guest_off_its_site_Å": 0.13, "largest_move_of_a_host_atom_Å": 0.17, "the_cell's_moment_μB": 3, "moment_on_the_guest_μB": 2.72, "highest_filled_orbital": {"eV": 0.07, "percent_on_the_guest": 50}, "lowest_empty_orbital": {"eV": 2.49, "percent_on_the_guest": 62}}, "-1": {"nearest_atoms_Å": {"Te": [2.67, 2.67, 2.69, 2.7]}, "guest_off_its_site_Å": 0.1, "largest_move_of_a_host_atom_Å": 0.1, "the_cell's_moment_μB": 4, "moment_on_the_guest_μB": 3.23, "highest_filled_orbital": {"eV": 1.65, "percent_on_the_guest": 67}, "lowest_empty_orbital": {"eV": 3.13, "percent_on_the_guest": 1}}}}, "DD-RSH-CAM": {"moments_and_shares": "Hirshfeld's and Voronoi's, in our DFT code", "nearest_atoms_of_the_replaced_atom_Å": {"Te": [2.63, 2.63, 2.64, 2.64]}, "by_charge": {"+1": {"nearest_atoms_Å": {"Te": [2.64, 2.64, 2.65, 2.65]}, "guest_off_its_site_Å": 0.08, "largest_move_of_a_host_atom_Å": 0.07, "the_cell's_moment_μB": 2, "moment_on_the_guest_μB": 2.13, "highest_filled_orbital": {"eV": -0.21, "percent_on_the_guest": 1}, "lowest_empty_orbital": {"eV": 1.91, "percent_on_the_guest": 61}}, "0": {"nearest_atoms_Å": {"Te": [2.71, 2.71, 2.72, 2.72]}, "guest_off_its_site_Å": 0.14, "largest_move_of_a_host_atom_Å": 0.19, "the_cell's_moment_μB": 3, "moment_on_the_guest_μB": 2.77, "highest_filled_orbital": {"eV": -0.16, "percent_on_the_guest": 1}, "lowest_empty_orbital": {"eV": 3.25, "percent_on_the_guest": 45}}, "-2": {"nearest_atoms_Å": {"Te": [2.73, 2.73, 2.75, 2.84], "Zn": [2.85, 2.86]}, "guest_off_its_site_Å": 0.42, "largest_move_of_a_host_atom_Å": 1.27, "the_cell's_moment_μB": 3, "moment_on_the_guest_μB": 2.8, "highest_filled_orbital": {"eV": 1.21, "percent_on_the_guest": 10}, "lowest_empty_orbital": {"eV": 3.38, "percent_on_the_guest": 6}}}}}, "structure": {"host": {"relaxed_in": "r²SCAN+rVV10", "relaxed_by": "our DFT code", "cell": {"a": 6.081}, "sites": [["Zn", "4a", 0, 0, 0], ["Te", "4c", 0.25, 0.25, 0.25]], "starting_structure": "a measured one from the Crystallography Open Database"}, "defect_in_r²SCAN+rVV10": {"supercell_vectors_Å": [[9.122, 0.0, -9.122], [0.0, 9.122, -9.122], [9.122, 9.122, 0.0]], "the_16_nearest_atoms_from_the_guest_by_charge_Å": {"+1": [["Te", 1.58, -1.48, -1.55], ["Te", -1.56, -1.48, 1.58], ["Te", -1.51, 1.61, -1.51], ["Te", 1.52, 1.6, 1.51], ["Zn", -3.07, -2.99, -0.02], ["Zn", -0.02, -2.99, -3.06], ["Zn", 0.04, -2.99, 3.09], ["Zn", 3.09, -2.99, 0.05], ["Zn", -3.05, 0.07, -3.05], ["Zn", 3.07, 0.07, 3.07], ["Zn", 3.09, 0.14, -3.07], ["Zn", -3.07, 0.14, 3.09], ["Zn", 0.04, 3.16, -3.05], ["Zn", -3.05, 3.15, 0.05], ["Zn", 3.07, 3.15, -0.02], ["Zn", -0.02, 3.15, 3.07]], "0": [["Te", 1.62, 1.44, 1.63], ["Te", -1.64, 1.4, -1.64], ["Te", 1.5, -1.67, -1.55], ["Te", -1.55, -1.67, 1.5], ["Zn", 3.05, 2.93, -0.02], ["Zn", -0.02, 2.93, 3.05], ["Zn", -0.03, 2.92, -3.08], ["Zn", -3.08, 2.92, -0.03], ["Zn", 3.02, -0.12, -3.06], ["Zn", -3.06, -0.12, 3.03], ["Zn", 3.08, -0.16, 3.09], ["Zn", 3.02, -3.16, -0.02], ["Zn", -0.02, -3.16, 3.03], ["Zn", -0.02, -3.17, -3.07], ["Zn", -3.07, -3.17, -0.02], ["Zn", -3.12, -0.16, -3.12]], "-1": [["Te", -1.59, 1.46, -1.6], ["Te", 1.59, 1.46, 1.59], ["Te", -1.5, -1.67, 1.51], ["Te", 1.51, -1.67, -1.51], ["Zn", -3.04, 2.95, -0.03], ["Zn", 3.04, 2.95, 0.03], ["Zn", -0.02, 2.95, -3.04], ["Zn", 0.03, 2.95, 3.04], ["Zn", -3.0, -0.14, 3.01], ["Zn", 3.01, -0.14, -3.01], ["Zn", -3.05, -0.1, -3.05], ["Zn", 3.06, -0.1, 3.05], ["Zn", -3.02, -3.15, 0.02], ["Zn", 0.02, -3.15, -3.03], ["Zn", 3.03, -3.15, -0.02], ["Zn", -0.01, -3.15, 3.03]]}}}, "notes": {"on all the methods": ["Charges from +3 to −3 were calculated, in a supercell of 54 atoms whose images lie 12.9 Å apart. There, at one mean-value k-point, away from Γ, VASP relaxed 52 defect structures with PBEsol, and then, with r²SCAN+rVV10, the best at each charge that the defect held. A relaxation stops, often at its first step in the second functional, once it is predicted to gain under 4 meV more in the first or 8 meV in the second (16 after its first step), and that gain is counted. One that runs out of steps may have up to 50 meV left. The size correction (after Kumagai and Oba) uses a static permittivity of 10.3. Of the structures in PBEsol, 12 began from random distortions, at charges of +1, 0 and −1. Where PBEsol left other forms near the best there, the lowest few were relaxed in r²SCAN+rVV10 too. That stage found no clearly lower state that is counted. After all that, one more structure was supplied, since other runs of ours suggested a lower state or a further stable charge. At −2 there was one from a separate search of ours for the same defect, in r²SCAN and HSE06, whose moves of the atoms were copied from a wider supercell. That one was relaxed in r²SCAN+rVV10 in the first supercell and, if it was sound there, in the larger one, which decides. That lowered r²SCAN+rVV10's own state by 0.57 eV at −2. No such find was supplied at other charges, whose changes in the larger supercell stay as they were.", "Only the nearest neighbours are listed, so longer bonds may be left out.", "Every value leaves out spin–orbit coupling, which in r²SCAN+rVV10 narrows the host's gap by 0.27 eV (15%).", "The host was relaxed with its symmetry kept. On a coarser k-mesh that both codes took, VASP's gap with the supercell's PAW files differs from our DFT code's in HSE06 by −0.140 eV (−6.0%), and in DD-RSH-CAM by −0.109 eV (−3.9%). The conduction-band bottom is set by our DFT code's gap, so depths below it from VASP's cells would change by as much against VASP's own.", "DD-RSH-CAM's share of exact exchange comes from the electronic permittivity in r²SCAN, and wasn't made self-consistent. Fitted to the screening in the random-phase approximation on r²SCAN's bands, its inverse range is 1.19 Å⁻¹.", "The search can still miss a lower structure. In 91 settled defects of a random sample, twelve further random starting structures at each charge that they held lowered the least energy at some Fermi level by over 0.1 eV in 11, in r²SCAN's first supercell. The median of those falls was 0.4 eV (17% of the gap), and the largest 1.9 eV. Counting unstable charges too, 27 of 424 states fell by over 0.1 eV. This record's values include no such further random structures.", "To scale any error here, 0.1 eV is 4.3% of this crystal's gap in HSE06. The tests and other runs of ours that the methods' notes cite mostly used earlier builds of the programs."], "on r²SCAN+rVV10": ["Aligned by the mean electrostatic potential, HSE06's valence-band top lies 0.28 eV below r²SCAN+rVV10's, and its conduction-band bottom 0.21 eV above r²SCAN+rVV10's, whose gap is 1.84 eV with the supercell's settings. Unless it is said below, a deep level stays put while those edges move, so its depth changes by that edge's shift.", "With r²SCAN+rVV10, VASP also relaxed the states that are stable or nearly so in a larger supercell, of 128 atoms whose images lie 17.2 Å apart, and corrected them likewise. That changed their energies by +0.01 eV at +1, +0.04 eV at 0, +0.01 eV at −1 and −0.03 eV at −2. The results include those changes, while the structures and the relaxation that follows a capture are the first cell's. Any other charge takes the change of the nearest one that was repeated. Counting from the valence-band top, the first cell alone gave (+1/0) at 0.79 eV; (0/−1) at 2.17 eV.", "At a charge of +1, with two unpaired electrons and 87% of the atoms' spin on one V, it has 4 Te at 2.67 Å, where Zn had 4 Te at 2.63 Å. At a charge of 0, with three unpaired electrons and 92% of the atoms' spin on one V, it has 4 Te at 2.72 Å, where Zn had 4 Te at 2.63 Å. At a charge of −1, with four unpaired electrons and 88% of the atoms' spin on one V, it has 4 Te at 2.70 Å, where Zn had 4 Te at 2.63 Å.", "At a charge of +1 the defect can capture an electron from the conduction-band bottom, which frees 1.51 eV. The atoms then move, by 3.3 amu^½ Å in mass-weighted distance, and give 0.22 eV to phonons, so the emission peaks at 1.29 eV. Of that relaxation, 0.05 eV is the correction for the cell's size, mostly for the ions' polarisation beyond it. The motion and its forces are only those within the cell. By the forces that set off that motion, the phonons' mean energy is 17 meV, and so the Huang–Rhys factor is 13. That makes the band 0.15 eV wide at half its height in the cold, and 0.26 eV at 300 K. The two states' parabolas cross 1.9 eV up, which is the classical barrier to capture without light. Any error in HSE06's gap passes into these energies. Stiff modes rule the phonons' mean energy, so the Huang–Rhys factor is a lower bound. This isn't the light of a transition within V's own d or f shells, which wasn't calculated. In our tests of an earlier version of this method in GaN, emission peaks were 0.15 to 0.9 eV too low, or 4 to 26% of its gap.", "Where V has a partly filled d or f shell, its levels are less sure, since r²SCAN misplaces such a shell. At a charge of +3 a state with two unpaired electrons lay lowest in PBEsol, but had some of its charge in a band. So the one that was kept, with no unpaired electrons, may be an excited state, and that charge more stable than it seems.", "No formation energy is given at a charge of +3 or −3, where the spin that lay lowest in PBEsol had some of its charge in a band, so that the one that was kept may be an excited state.", "At a charge of −2, where it isn't stable, the last carriers may be the band's own, which only so small a cell holds near the defect. The level (0/−1) lies inside r²SCAN's own conduction band, and would leave the gap if it moved with that edge to HSE06's.", "The chemical potentials rest on energies at 0 K in r²SCAN+rVV10, by our DFT code, of the elements, the host and any competing phases, each relaxed within its symmetry and searched for lower magnetic states in small cells. Those phases were picked from lists of known and predicted crystals by earlier calculations and learned potentials' estimates, so one may have been missed. Unmeasured cells that seem to be only the host with a little of the guest weren't counted.", "The formation energy depends only on the difference between the two chemical potentials, and other pairs may give the same."], "on HSE06": ["Our DFT code then relaxed the perfect cell and nine of the defect's structures in HSE06, on the same lattice but without dispersion forces. The perfect cell's atoms hardly moved. The valence-band top is the perfect cell's highest level, moved by HSE06's step from its k-point to the true top, and the gap of 2.3 eV is HSE06's by our DFT code.", "At each structure's end our DFT code searched for a lower electronic state, with the net spin free. The atoms were held in that search, so it can miss a state that is lower only once they have moved. At a charge of +3 it found a state 0.24 eV lower, with a net moment of 2.0 μB, which isn't counted, since a carrier is in a band or a wide orbital there, which gains too much by exchange with itself in so small a cell. At a charge of −3 it found a state 0.93 eV lower, with a net moment of 4.0 μB, which isn't counted, since a carrier is in a band or a wide orbital there, which gains too much by exchange with itself in so small a cell.", "Last, this hybrid relaxed the defect straight from each supplied structure. At −2 that gave the state that counts, whose gain on relaxing is from there.", "With r²SCAN+rVV10, VASP also relaxed the states that are stable or nearly so in a larger supercell, of 128 atoms whose images lie 17.2 Å apart, and corrected them likewise. That changed their energies by +0.01 eV at +1, +0.04 eV at 0, +0.01 eV at −1 and −0.03 eV at −2. HSE06 wasn't run in that cell, and its energies at those charges are given the same changes. Any other charge takes the change of the nearest one that was repeated.", "As the Fermi level rises through the gap, the defect's charge goes from +1 to 0, then −1. (+1/0) lies 0.56 eV above the valence-band top and 1.76 eV below the conduction-band bottom. (0/−1) lies 2.22 eV above the valence-band top and 0.11 eV below the conduction-band bottom.", "Counting from the valence-band top, the study from r²SCAN+rVV10's energies, in the same gap, has (+1/0) at 0.82 eV; (0/−1) at 2.13 eV.", "At a charge of +1, with two unpaired electrons and 93% of the atoms' spin on one V, it has 4 Te at 2.63 Å, where Zn had 4 Te at 2.63 Å. At a charge of 0, with three unpaired electrons and 90% of the atoms' spin on one V, it has 4 Te at 2.69 Å, where Zn had 4 Te at 2.63 Å. At a charge of −1, with four unpaired electrons and 81% of the atoms' spin on one V, it has 4 Te at 2.68 Å, where Zn had 4 Te at 2.63 Å.", "The defect's own relaxation in HSE06 gained 0.05 eV at +3, 0.01 eV at +1, 0.01 eV at 0, 0.00 eV at −1, 0.03 eV at −2 and 0.01 eV at −3.", "At a charge of +1 the defect can capture an electron from the conduction-band bottom, which frees 1.76 eV. The atoms then move, by 4.1 amu^½ Å in mass-weighted distance, and give 0.29 eV to phonons, so the emission peaks at 1.47 eV. Of that relaxation, 0.05 eV is the correction for the cell's size, mostly for the ions' polarisation beyond it. The motion and its forces are only those within the cell. By the forces that set off that motion, the phonons' mean energy is 18 meV, and so the Huang–Rhys factor is 17. That makes the band 0.17 eV wide at half its height in the cold, and 0.30 eV at 300 K. The two states' parabolas cross 1.8 eV up, which is the classical barrier to capture without light. Any error in HSE06's gap passes into these energies. Stiff modes rule the phonons' mean energy, so the Huang–Rhys factor is a lower bound. This isn't the light of a transition within V's own d or f shells, which wasn't calculated. This hybrid's light, as it's calculated here, wasn't checked against measurement.", "Where V has a partly filled d or f shell, its levels are less sure, since its starting structures and spins come mostly from semilocal functionals, and a hybrid too can misplace such a shell.", "The level (0/−1) lies so near the conduction-band bottom that the charge −1 may not be stable."], "on DD-RSH-CAM": ["Our DFT code then relaxed the perfect cell and nine of the defect's structures in DD-RSH-CAM, on the same lattice but without dispersion forces. The perfect cell's atoms hardly moved. The valence-band top is the perfect cell's highest level, moved by DD-RSH-CAM's step from its k-point to the true top, and the gap of 2.8 eV is DD-RSH-CAM's by our DFT code. DD-RSH-CAM's share of exact exchange falls from 100% at short range to 13% at long range, which is the inverse of the crystal's electronic permittivity, and is half way between at 0.4 Å.", "At each structure's end our DFT code searched for a lower electronic state, with the net spin free. The atoms were held in that search, so it can miss a state that is lower only once they have moved. At a charge of +3 it found a state 0.96 eV lower, with a net moment of 2.0 μB, which isn't counted, since a carrier is in a band or a wide orbital there, which gains too much by exchange with itself in so small a cell. At a charge of −3 the state that counts is that search's, with four unpaired electrons, and lies 2.92 eV below the state with no net spin from which the search began, which is part of its gain on relaxing.", "Last, this hybrid relaxed the defect straight from each supplied structure. At −2 that gave the state that counts, whose gain on relaxing is from there.", "With r²SCAN+rVV10, VASP also relaxed the states that are stable or nearly so in a larger supercell, of 128 atoms whose images lie 17.2 Å apart, and corrected them likewise. That changed their energies by +0.01 eV at +1, +0.04 eV at 0, +0.01 eV at −1 and −0.03 eV at −2. DD-RSH-CAM wasn't run in that cell, and its energies at those charges are given the same changes. Any other charge takes the change of the nearest one that was repeated.", "As the Fermi level rises through the gap, the defect's charge goes from +1 to 0, then −2. (+1/0) lies 0.48 eV above the valence-band top and 2.32 eV below the conduction-band bottom. (0/−2) lies 2.73 eV above the valence-band top and 0.08 eV below the conduction-band bottom. It takes more than one electron at once, but there the charge −1 lies 0.04 eV higher, so near that a negative U isn't shown.", "Counting from the valence-band top, the study from r²SCAN+rVV10's energies, in HSE06's gap of 2.3 eV, has (+1/0) at 0.82 eV; (0/−1) at 2.13 eV. That puts (+1/0) 1.51 eV and (0/−1) 0.19 eV below HSE06's conduction-band bottom.", "At a charge of +1, with two unpaired electrons and 93% of the atoms' spin on one V, it has 4 Te at 2.65 Å, where Zn had 4 Te at 2.63 Å. At a charge of 0, with three unpaired electrons and 92% of the atoms' spin on one V, it has 4 Te at 2.71 Å, where Zn had 4 Te at 2.63 Å. At a charge of −2, with three unpaired electrons and 91% of the atoms' spin on one V, it has 4 Te at 2.73 to 2.84 Å and 2 Zn at 2.86 Å, where Zn had 4 Te at 2.63 Å, and lies 0.4 Å off the site, and 2 Zn atoms have moved 1.3 Å towards the defect's site.", "The defect's own relaxation in DD-RSH-CAM gained 0.07 eV at +3, 0.01 eV at +1, 0.01 eV at 0, 0.01 eV at −1, 0.07 eV at −2 and 2.96 eV at −3.", "At a charge of +1 the defect can capture an electron from the conduction-band bottom, which frees 2.32 eV. The atoms then move, by 3.6 amu^½ Å in mass-weighted distance, and give 0.25 eV to phonons, so the emission peaks at 2.07 eV. Of that relaxation, 0.05 eV is the correction for the cell's size, mostly for the ions' polarisation beyond it. The motion and its forces are only those within the cell. By the forces that set off that motion, the phonons' mean energy is 21 meV, and so the Huang–Rhys factor is 12. That makes the band 0.17 eV wide at half its height in the cold, and 0.28 eV at 300 K. The two states' parabolas cross 4.3 eV up, which is the classical barrier to capture without light. Any error in DD-RSH-CAM's gap passes into these energies. The two charges' structures weren't found in matching places and orientations, and copies that are alike in the crystal can differ in energy in this supercell at its one k-point. So the final state was relaxed again from its copy nearest the initial structure, and ended 0.05 eV higher. The forces lead towards that copy, so the relaxation and distance above are to it. Stiff modes rule the phonons' mean energy, so the Huang–Rhys factor is a lower bound. This isn't the light of a transition within V's own d or f shells, which wasn't calculated. This hybrid's light, as it's calculated here, wasn't checked against measurement.", "Where V has a partly filled d or f shell, its levels are less sure, since its starting structures and spins come mostly from semilocal functionals, and a hybrid too can misplace such a shell. That near the conduction-band bottom, and at so high a charge, (0/−2) may not lie in the gap at all, given the error of the correction for the cell's size."]}, "run_times": ["HSE06 single point, with a search for lower states, in our DFT code, 2 runs (54 atoms): 549 to 895 s each on 8 vCPUs (AMD EPYC, Intel Xeon).", "HSE06 relaxation, with a search for lower states, in our DFT code, 10 runs (54 atoms): 258 to 3,195 s each on 8 vCPUs (AMD EPYC, Intel Xeon).", "HSE06 band edges of the host in our DFT code (2 atoms): 20 s on 16 vCPUs (AMD EPYC).", "DD-RSH-CAM single point, with a search for lower states, in our DFT code, 2 runs (54 atoms): 678 to 1,315 s each on 8 vCPUs (AMD EPYC, Intel Xeon).", "DD-RSH-CAM relaxation, with a search for lower states, in our DFT code, 11 runs (54 atoms): 323 to 11,761 s each on 8 vCPUs (AMD EPYC, Intel Xeon).", "DD-RSH-CAM band edges of the host in our DFT code (2 atoms): 23 s on 16 vCPUs (AMD EPYC).", "HSE06 relaxation, with a search for lower states, in our DFT code (54 atoms): 28 s on one H100.", "DD-RSH-CAM relaxation, with a search for lower states, in our DFT code (54 atoms): 74 s on one H100.", "HSE06 single point of a reference in our DFT code, 2 runs (1 to 2 atoms): 14 to 20 s each on 8 vCPUs (AMD EPYC).", "r²SCAN+rVV10 single point, with a search for lower states, in our DFT code, 4 runs (54 atoms): 44 to 285 s each on 8 vCPUs (AMD EPYC).", "r²SCAN+rVV10 single point of a reference in our DFT code, 2 runs (1 to 2 atoms): 3 to 4 s each on 8 vCPUs (AMD EPYC)."]}